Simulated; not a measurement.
{"formula": "PbTi2O6", "space_group": "C2/m", "property": "point defect", "of": {"defect": "Sb on Pb's site"}, "method": {"name": "HSE06 supercell at one k-point, with the atoms held where r²SCAN left them after a search in PBEsol, and corrected for its size", "program": "VASP 6.6.1, with our DFT code for the band gap and the permittivities, and pydefect 0.10.1 for the correction"}, "notes": ["Charges from +1 to −1 were calculated, in a supercell of 72 atoms whose images lie 9.8 Å apart. There, at one mean-value k-point, away from Γ, VASP relaxed ten defect structures with PBEsol, and then, with r²SCAN, the best at each charge that the defect held. A relaxation stops, often at its first step in the second functional, once it is predicted to gain under 4 meV more in the first or 8 meV in the second, and that gain is counted. One that runs out of steps may have up to 50 meV left. The size correction (after Kumagai and Oba) uses a static permittivity of 19 to 50 by axis.", "Only the nearest neighbours are listed, so longer bonds may be left out.", "The remaining notes are on the crystal's structure and ground state.", "The gap in r²SCAN is typically 20 to 30% too narrow, by our tests."], "structure": {"cell": {"a": 9.827, "b": 3.657, "c": 6.711, "beta": 115.84}, "sites": [["Pb", "2a", 0, 0, 0], ["Ti", "4i", 0.177, 0, 0.6155], ["O", "4i", 0.0156, 0, 0.6932], ["O", "4i", 0.2899, 0, 0.4145], ["O", "4i", 0.3484, 0, 0.8946]], "relaxed_in": "r²SCAN", "starting_structure": "a calculated one, made by putting other elements into a structure from the Materials Project or the Crystallography Open Database and relaxing it with the learned potential PET-OMat"}, "values": {"host_band_gap_eV": 2.22, "stable_charges": [1, -1], "transition_levels": [{"charges": "+1/-1", "above_valence_band_eV": 1.86, "below_conduction_band_eV": 0.37}]}, "ground_state": {"method": "r²SCAN", "program": "our DFT code", "energy_above_hull_meV_per_atom": 17, "magnetic_order": "none"}, "notes_on_the_results": {"notes": ["VASP then ran HSE06 on three of the defect's structures and on the perfect cell, with the atoms held. Those are the states that were stable in r²SCAN or might become so, and the hybrid hasn't tested any other charge. The valence-band top is the perfect cell's highest level, moved by r²SCAN's step from its k-point to the true top, and the gap of 2.2 eV is HSE06's by our DFT code. These values leave out spin–orbit coupling, which widens the ground state's gap by 0.02 eV.", "As the Fermi level rises through the gap, the defect's charge goes from +1 to −1. (+1/−1) lies 1.86 eV above the valence-band top and 0.37 eV below the conduction-band bottom. It takes more than one electron at once (negative U), and there the charge 0 lies 0.11 eV higher.", "Counting from the valence-band top, the study from r²SCAN's energies, in the same gap, has (+1/−1) at 1.80 eV. Not all of that study's levels are settled.", "At a charge of +1, it has 6 O at 2.00 to 2.06 Å, where Pb had 6 O at 2.13 to 2.27 Å. At a charge of −1, it has 6 O at 2.01 Å, where Pb had 6 O at 2.13 to 2.27 Å."], "on_the_method": {"known_error": "Twenty donors' levels were 0.13 eV from measured ones on average, but the eight deeper than 0.1 eV were 0.3 off and the worst 1.2."}}, "run_times": {"this_property": ["Our DFT code, r²SCAN single point (9 atoms, 100 k-points): 9 s on 4 vCPUs (Intel Xeon Platinum 8488C).", "Our DFT code, HSE06 single point with band energies (9 atoms, 144 k-points, bands at 1 k-point): 53 s on 16 vCPUs (AMD EPYC).", "Our DFT code, r²SCAN single point with band energies (9 atoms, 225 k-points, bands at 4 k-points): 12 s on 4 vCPUs (AMD EPYC).", "Our DFT code, r²SCAN DFPT Γ-point phonons, permittivity and Born charges with their ground state (9 atoms, 144 k-points, further k-points of its own for the field's response): 31 s on 16 vCPUs (AMD EPYC).", "pydefect, finite-size charge corrections, 12 runs: 2 to 5 s each on 4 vCPUs, summing to 34 s.", "Its runs, timed or not, include those on the perfect crystal, and the semilocal search for the defect's structures."]}}